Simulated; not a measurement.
{"formula": "Cs2VF6", "space_group": "Cmcm", "property": "relaxed structure and formation energy", "method": {"name": "r²SCAN+U (U = 1 eV on V)", "program": "dft", "known_error": "On oxides and halides with a U in our tests, it missed measured formation enthalpies by 0.03 eV per atom and volumes by 1% on average. Its competing phases and elements may have used one too. Put on one zero, their energies agreed within 0.13 meV per atom in nine of ten, but about one magnetic run in fifty ended in another state."}, "notes": ["A learned potential took the relaxation's first steps, and DFT finished it. No distortion of lower symmetry was looked for, except any that an order of spins or orbitals brings, so the crystal may be unstable against one.", "The hull is built from a list of measured and predicted phases of these elements, in the same method. Most of those were relaxed by a learned potential and then loosely by DFT, which in a few left the potential's cell as it was.", "The energies of the metals with a U, and of O₂, F₂ and Cl₂, each have a shift that is fitted to measured formation enthalpies.", "In our tests on fluorides of Cr and Co, the method favoured the metal's higher valence by about 0.2 eV per metal atom, which bears on the energy above the hull.", "A label such as Cs1 counts that element's sites, in the structure's order.", "The formation energy is relative to bcc Cs, V's fitted energy and F₂'s fitted energy.", "In our tests on five chlorides and bromides, the gap in r²SCAN with a U was up to 1.5 eV too narrow. We have tested no fluoride, whose gap may be several eV too narrow.", "r²SCAN+U can choose the wrong magnetic order, or give one to a crystal that really has none.", "A U can give moments to a compound with one d electron that really has none, as it does the metal SrVO₃, and VO₂, whose ions really pair."], "caution": "Some of these results are doubtful; see the notes after them.", "values": {"formation_energy_eV_per_atom": -3.181, "energy_above_hull_meV_per_atom": 0, "band_gap_eV": 1.46, "gap_is_direct": true, "least_direct_gap_eV": 1.46, "density_g_per_cm3": 4.35, "volume_Å3_per_atom": 18.27, "magnetic_order": "ferromagnetic", "kind_of_order_is_decided_in_this_method": false, "net_moment_μB_per_formula_unit": 1.0, "dimensions_of_bonding": 3, "is_polar": false, "nearest_neighbours_Å": {"V–F": 1.78, "Cs–F": 3.09}, "neighbours": {"Cs1": "11 F at 3.09 to 3.24 Å", "Cs2": "13 F (11 at 3.13 to 3.23 and 2 at 3.64 Å)", "V": "6 F (1 at 1.78, 1 at 1.84 and 4 at 1.88 Å) [VF₆ octahedron]", "F1": "1 V at 1.84 Å and 5 Cs (1 at 3.12, 2 at 3.13 and 2 at 3.64 Å)", "F2": "1 V at 1.78 Å and 3 Cs (2 at 3.15 and 1 at 3.23 Å)", "F3": "1 V at 1.88 Å and 4 Cs at 3.09 to 3.24 Å"}, "shortest_distances_of_other_pairs_Å": {"Cs–V": 3.85, "Cs–Cs": 3.88}, "lowest_mixture_of_other_formulas": [{"formula": "Cs3VF7", "space_group": "P4/mbm", "share_of_atoms": 0.611, "formation_energy_eV_per_atom": -3.133, "structure_is_by_analogy": true}, {"formula": "CsVF5", "space_group": "Pmc2_1", "share_of_atoms": 0.389, "formation_energy_eV_per_atom": -3.159, "structure_is_by_analogy": true}], "energy_above_that_mixture_meV_per_atom": -38}, "structure": {"cell": {"a": 6.189, "b": 14.61, "c": 7.274}, "sites": [["Cs", "4c", 0, 0.0462, 0.25], ["Cs", "4c", 0, 0.7283, 0.25], ["V", "4c", 0, 0.3854, 0.25], ["F", "4c", 0, 0.2596, 0.25], ["F", "4c", 0, 0.5074, 0.25], ["F", "16h", 0.2182, 0.3823, 0.0708]], "relaxed_in": "r²SCAN+U (U = 1 eV on V)", "before_relaxation": {"source": "a calculated one from the Materials Project", "space_group": "Cmcm", "cell": {"a": 6.18, "b": 14.604, "c": 7.238}, "sites": [["Cs", "4c", 0, 0.0464, 0.25], ["Cs", "4c", 0, 0.7283, 0.25], ["V", "4c", 0, 0.3849, 0.25], ["F", "4c", 0, 0.2586, 0.25], ["F", "4c", 0, 0.5076, 0.25], ["F", "16h", 0.2193, 0.3817, 0.0696]]}}, "notes_on_the_results": {"notes": ["The lowest orders that were compared lie within 1 meV per magnetic atom of each other, so in this method the crystal would order only below about 10 K, if at all, unless other pairs of spins couple more strongly.", "Another structure of this formula, one built by analogy with a form of Cs₂NbF₆, in space group P-3m1, lies 3 meV per atom below the crystal, which counts as a tie, and has nearly the same volume.", "The relaxed crystal is itself among the listed phases, one from the Materials Project, and the Materials Project or the COD lists a sample in its space group.", "The magnetic order is undecided, since the lowest states are too close to rank with confidence.", "Occupations of the d shells' natural orbitals, out of 1 for each spin, with U = 1 eV on V: V, majority 0.99, 0.31, 0.26, 0.20, 0.19 and minority 0.28, 0.26, 0.17, 0.16, 0.12.", "The electrons with a U may settle in several states, and this is the lowest that a search found in this cell.", "The band gap is direct, at a point near k = (0.57, 0, 0). Both edges of the gap belong to the majority spin. The conduction bands are as low at the zone-boundary point k = (0.5, 0.5, 0), to within 0.01 eV. Here k is in the reciprocal axes of the conventional cell."]}, "run_times": {"relaxation_and_ground_state": ["r²SCAN+U single point, 11 runs (18 atoms): from 11 s (36 k-points, light settings) to 52 s (120 k-points, spin-polarised) on 4 vCPUs, summing to 4.3 min.", "r²SCAN+U single point, 6 runs (36 atoms, spin-polarised, light settings): from 12 s (18 k-points) to 16 s (24 k-points) on 16 vCPUs (AMD EPYC), summing to 83 s.", "r²SCAN+U search for the lowest filling of the orbitals, 2 runs (18 atoms, spin-polarised, light settings): 9 s (10 k-points) and 1.7 min (6 k-points) on 4 vCPUs.", "r²SCAN+U relaxation (18 atoms, 36 k-points, spin-polarised, 7 steps): 28 s on 16 vCPUs (Intel Xeon).", "r²SCAN+U single point with band energies, 2 runs (18 atoms, 120 k-points, spin-polarised): 25 s (bands at 16 k-points) and 40 s (bands at 49 k-points) on 4 vCPUs (AMD EPYC 9R45).", "Together these used 58 vCPU-minutes."]}}